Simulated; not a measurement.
{"title": "Selective deposition: MoCl₅ [molybdenum pentachloride] on a layer of the inhibitor SiMe₃(NMe₂) [(dimethylamino)trimethylsilane] on bare tetragonal W₂N(001), of the β-Mo₂N type", "layer": {"each_molecule_binds_by": "SiMe₃(NMe₂) → SiC₅H₁₄N* + ½ H₂", "molecules_in_the_full_cell": 3, "molecules_per_nm2": 2.0, "note": "The layer is taken as given here, whether or not it would form and last at a process's temperature."}, "notation": "A star marks what is bound to the surface, and an inhibitor's group is written as its formula in square brackets.", "series": [{"series": "Selective deposition: MoCl₅ [molybdenum pentachloride] on a layer of SiMe₃(NMe₂) [(dimethylamino)trimethylsilane] on each surface", "what_changes": "the surface"}, {"series": "Selective deposition: each precursor on a layer of SiMe₃(NMe₂) [(dimethylamino)trimethylsilane] on bare tetragonal W₂N(001), of the β-Mo₂N type", "what_changes": "the precursor"}, {"series": "Selective deposition: MoCl₅ [molybdenum pentachloride] on a layer of each inhibitor on bare tetragonal W₂N(001), of the β-Mo₂N type", "what_changes": "the inhibitor"}], "method": {"slab": "The slab was cut from the bulk crystal, with 4 atomic layers. The lowest 2 are held at the bulk's places. The best arrangements from annealing with the learned potential PET-MAD-S were at most 0.01 eV lower in DFT. Learned potentials proposed the layer's packing. For this record DFT relaxed all but the 48 held atoms of the slab's 159 (W₆₄Si₃C₁₅H₄₂N₃₅), in a periodic cell of 12.10 by 12.10 Å at 90° (1.46 nm²) that is 25 Å high. Those atoms and that height are the full layer's.", "dft": "Plane-wave PAW DFT, with a cutoff of 510 eV (around which the plane waves fade out), a 2×2 mesh of k-points shifted from Γ by 0.5 and 0.5 of a step, Gaussian smearing of 0.2 eV and a dipole correction. Each gas is one molecule in a box, at the same cutoff. Structures were converged on r²SCAN+rVV10's own forces, to 0.05 eV/Å, or at worst 0.1, unless a doubt says otherwise, by our optimiser, in which a learned potential only chooses the next point. Each energy is then a single point with a search for lower electronic states, magnetic ones included. The values in optB88-vdW and rev-vdW-DF2 are such single points on r²SCAN+rVV10's structures, and not those methods' own minima or saddles.", "search": "The structures were proposed by the potential PET-MAD (PET-MAD-S 1.6, learned from r²SCAN without spin), with D3(BJ) added. For binding, the whole precursor was dropped on the layer from up to 32 starts, and the lowest were briefly annealed with the layer. A reaction's own start counts as bound too, unless the potential's way in to it has a hump that would hinder it. A lower start behind such a hump is noted, or listed as a reaction if it binds by over 1.8 eV. Each search's energies count from the lowest, in DFT, of a few forms of the layer alone, among them any lower one that it had itself made. These reactions were searched, unless a note says otherwise: the sort that is fastest on the clean face and up to two others, at the roomiest places that the layer leaves, and the likeliest of a few sorts of attack on the inhibitor. For each, the precursor was lowered into the layer from up to 32 starts, held with its bonds half made, and annealed. The lowest structures were climbed to saddles, or scanned along those bonds. Where the top was low, the precursor was also drawn back out by stages, to look for a higher point on its way in. DFT then converged the best path's top and its products, but didn't follow the path between them. A saddle has a negative curvature in DFT along the reacting bonds, and may have soft unstable motions besides. Where none was reached, the top is a structure that springs held, without the springs' energy, which can lie above or below the true saddle. Where the way in has a top too, the values are for the one whose free energy at 500 K is estimated to be higher, and each rate takes whichever is higher by its own method and temperature. A second learned potential also annealed some of the best structures, and its structure is used where DFT found that clearly lower. A lower pose or path, or another reaction altogether, may exist.", "warnings": "The optimiser's points go through the program's interface for dynamics, which can warn of a trajectory's energy whenever the search jumps to an unrelated structure. A real change of electronic state at a given structure shows against its single point, and is then listed as a doubt.", "states": "All of these are r²SCAN+rVV10's, unless a key names another method. An atom's number is its place in the cell, and a bonded neighbour is any atom within about 1.3 times the sum of the covalent radii, which at a saddle can be a mere contact. Energies count from the surface before the step, with any arriving gas far away. Atoms' moments are Hirshfeld's. The dipole is the whole cell's, and is positive where its positive end is on top. The room above a site is the mean distance to the inhibitors' nearest heavy atom from points 1.5, 3 and 4.5 Å above it, each counted up to 6 Å. Positions are those of the precursor and the atoms that hold it, with the vacuum along +z.", "rates": "Rates are by transition-state theory, from each named method's energies on r²SCAN+rVV10's structures, with a value for each temperature. The spread is the range of the methods' logarithms. rev-vdW-DF2 and optB88-vdW are close kin, so their agreement shows little. Gases are ideal, with their translation, rigid rotation, symmetry number and spin. Vibrations from the clean face are r²SCAN+rVV10's harmonic ones for the same sort of state without the inhibitor, so they leave out any entropy that crowding takes. Estimated vibrations come from a rule of ours, which turns a gas's rigid motions into soft vibrations and is fitted to calculated ones, so their prefactors are only typical ones. On 919 calculated states, most of them outside that fit, it misses the free energy's thermal part by 12% on average (about 13-fold in a rate at 280 °C), and by far more with bulky ligands, so it's shifted to match a like calculated state where there is one. Every site is taken to cover 0.2 nm², to match the calculated one, to ignore its neighbours and to trap each molecule that strikes it while it's empty. Desorption follows from that by detailed balance. “At once” marks a constant over kT/h, about 10¹³ s⁻¹, where this theory fails and no spread is given. A reaction's rate is how fast an unreacted site is converted for good, if that were its only reaction. A product can fall back until its by-product leaves, or until a further step uses it up, which is assumed to take a second. Only the time that a site spends unreacted is counted, so a rate can exceed that step's. A reaction with no barrier, whose product lies below the bound molecule, is taken straight from the gas, with no wait as that molecule, so its rate is an upper limit. The rate includes the wait for a molecule, so it can't exceed the collisions, and methods that all reach that limit may still differ on the barrier. Tunnelling, other conformers and a weakly bound molecule's free gliding are left out, so the spread isn't the whole error. These are single steps on an ideal face, and not rates of growth."}, "known_errors": ["This method's transition states missed our check against measurements: r²SCAN+rVV10 put 18 of 19, mostly of small molecules on silicon and metals, lower against the gas than experiments do, and was off by 0.38 eV on average (76% of their mean size, or 3.7 decades in a rate at 250 °C), and rev-vdW-DF2 by 0.30 eV (59%). A second check judged r²SCAN+rVV10's mean errors by pass marks that we fixed beforehand. Its measurements are mostly of small molecules, and its desorptions mostly of weakly bound ones, near 200 K. The 55 free-energy barriers to desorption from metals were 22% off, mostly too high, which passes, but is no better than guessing one value for all (rev-vdW-DF2 was 30% off, mostly too low, and misses). Without Au and Ag r²SCAN+rVV10's error is 32%, which would miss. The 31 on bare oxides and graphite were 18% off, which passes (rev-vdW-DF2 was 29% off, and misses). The 20 prefactors of desorption were 1.5 decades off, mostly too high, which only just passes, but is no better than guessing one value for all. The 16 free-energy barriers to a first reaction on metals were 26% off, mostly too low, which misses (rev-vdW-DF2 was 26% off, mostly too low, and misses). The 14 free-energy barriers to a layer's decomposition on metals were 51% off, mostly too high, which misses, and is no better than guessing one value for all (rev-vdW-DF2 was 50% off, and misses). The worst was four times too high, in a perfect layer that left its fragments no free site, and 3 more layers gave no value. The 10 chances that a precursor reacts at a collision were 4.2 decades off, too high in 8, which misses, and is no better than guessing one value for all (rev-vdW-DF2 was 4.0 decades off, too high in 8, and misses). About half of those references are our estimates from the dose that saturates a face, whereas the calculation is for its best site. The 12 chances that H₂ or CH₄ reacts at a collision with a metal were 1.6 decades off, too high in 12, which passes (rev-vdW-DF2 was 1.0 decades off, too high in 10, and passes). The 43 full layers' densities were 27% off, which misses. On metals the outcome was right for 42 of 43 molecules that react on heating, and 18 of 27 that leave whole, which misses. Another 5 of its slowest cases hadn't ended. No rate was checked for a precursor of Mo, Ru or Hf, on a native oxide, or for any precursor on a layer.", "The layer is one packing in a small periodic cell, on an ideal slab, and a missing molecule repeats in every cell. A real layer has a range of gaps, and boundaries and dirt, and can spread aside to make room. A co-reactant can also change it, as by hydrolysing a silane's remaining ligands. So these numbers don't say whether a real film grows. No barrier in a layer has been checked against a measurement.", "Forty cases on layers were searched again, from another seed and with twice the effort. In r²SCAN+rVV10, 76 bound states moved by 0.06 eV on average (5% of the binding), and three were lower by 0.2 to 0.9 eV. 126 reactions' tops moved by 0.15 eV (13% of their mean distance from the gas's level): 12 were lower by 0.2 to 1.3 eV, and 14 higher by 0.2 to 1.0. So the fastest rate at 250 °C moved over a hundredfold on 17 of 75 faces. Both searches share their potentials and their rules for sites, and can miss the same path.", "Outside the rates, energies are electronic ones, extrapolated to no smearing, with no zero-point, thermal or entropy terms and no spin–orbit coupling. They hold for this slab and coverage, and the slab's size wasn't varied for this case.", "These are calculated steps on ideal slabs, and no forecast of whether or where a film grows, even where the methods agree. A rule that we built on such steps called 22 of 50 published cases of selective deposition rightly (44%), where always saying “no selectivity” gets 25.", "The W₂N(001) slab isn't in its lowest form. The values here count from the slab as it was prepared, unless they say otherwise."], "doubts": ["This ordered crystal is a model of the cubic phase, whose N atoms are disordered."], "on_the_full_layer": {"doubts": ["Some of these results are doubtful; see the notes after them."], "the_layer_alone": {"room_above_the_roomiest_site_Å": 3.5, "moments_muB": {"cell": 0.17}, "work_function_eV": 2.54, "cell's_moment_by_method_muB": {"r²SCAN+rVV10": 0.2, "rev-vdW-DF2": 0.0, "optB88-vdW": 0.0}, "dipole_e_Å": 1.5}, "reactions": [{"sort": "scission of its Mo–Cl bond", "equation": "MoCl₅ → MoCl₄* + Cl*"}], "not_searched": ["No further reaction was searched, since in the learned potential the precursor reacts freely with the face itself."], "note_on_the_rates": "The bound precursor hardly leaves at these temperatures, so its metal is taken up however slowly it then reacts.", "rates": {"celsius": [250, 400, 550], "gas_pressure_Pa": 10, "the_whole_molecule": {"vibrations": "estimated", "entropy_of_adsorption_J_per_mol_K_at_400_C_and_1_bar": -224, "log10_share_of_sites_taken_if_it_did_not_react": {"r²SCAN+rVV10": [0.0, 0.0, 0.0], "rev-vdW-DF2": [0.0, 0.0, 0.0], "optB88-vdW": [0.0, 0.0, 0.0], "spread": [0.0, 0.0, 0.0]}}, "reactions": [{"equation": "MoCl₅ → MoCl₄* + Cl*"}]}, "notes_on_the_results": {"doubts": ["The program warned of the electronic state or energy of the layer alone (unconfirmed state)."]}}, "on_the_layer_with_one_molecule_missing": {"doubts": ["Some of these results are doubtful; see the notes after them."], "the_layer_alone": {"room_above_the_roomiest_site_Å": 3.8, "moments_muB": {"cell": 0.4}, "work_function_eV": 2.75, "dipole_e_Å": 1.33}, "binding": {"value": {"quantity": "adsorption energy of the whole precursor, which is negative where it binds", "eV": {"r²SCAN+rVV10": -5.59, "optB88-vdW": -4.61, "rev-vdW-DF2": -4.39}, "agreement": "The slab's 3 methods with dispersion agree on the sign, and span 1.20 eV, or 21% of r²SCAN+rVV10's value."}, "held_by": "bonding of its Cl to the face's W", "shortest_distances_Å": {"its Cl to the face's W": 2.46}, "height_of_its_Mo_above_the_undisturbed_layer's_highest_heavy_atom_Å": -1.1, "bader_charge_of_the_bound_molecule_e": -1.57, "notes": ["In optB88-vdW the atoms' moments differ much from r²SCAN+rVV10's in the bound precursor and the layer alone.", "In rev-vdW-DF2 the atoms' moments differ much from r²SCAN+rVV10's in the bound precursor and the layer alone."]}, "reactions": [{"sort": "scission of its Mo–Cl bond", "equation": "MoCl₅ → MoCl₄* + Cl*"}, {"sort": "the reaction of a pose as DFT relaxed it", "equation": "MoCl₅ → its products* (Mo–Cl parted)", "outcome": "A pose that the learned potential had reached from the gas, with springs keeping the precursor whole, reacted as DFT relaxed it. No barrier before that pose was searched for.", "values": [{"quantity": "reaction energy with all the products on the surface, from the layer and the gas apart", "eV": {"r²SCAN+rVV10": -7.81, "optB88-vdW": -6.7, "rev-vdW-DF2": -6.68}, "agreement": "The slab's 3 methods with dispersion agree on the sign, and span 1.13 eV, or 14% of r²SCAN+rVV10's value."}], "notes": ["In optB88-vdW the atoms' moments differ much from r²SCAN+rVV10's in the products on the surface and the layer alone.", "In rev-vdW-DF2 the atoms' moments differ much from r²SCAN+rVV10's in the products on the surface and the layer alone."], "states": [{"state": "the products on the surface", "energy_eV": -7.81, "height_of_its_Mo_above_the_undisturbed_layer's_highest_heavy_atom_Å": -2.9, "bonded_neighbours_Å": {"Mo139": "N86 2.15, Cl143 2.37, Cl142 2.58, Cl141 2.64, Cl144 2.69"}, "bader_charges_e": {"Mo139": 1.08}, "moments_muB": {"cell": 0.98, "Mo139": 0.78}, "work_function_eV": 3.83, "dipole_e_Å": 0.45}]}], "not_searched": ["No further reaction was searched, since in the learned potential the precursor reacts freely with the face itself."], "note_on_the_rates": "The bound precursor hardly leaves at these temperatures, so its metal is taken up however slowly it then reacts.", "rates": {"celsius": [250, 400, 550], "gas_pressure_Pa": 10, "log10_collisions_with_a_site_per_second": [4.1, 4.1, 4.0], "the_whole_molecule": {"vibrations": "estimated", "entropy_of_adsorption_J_per_mol_K_at_400_C_and_1_bar": -224, "desorption": {"log10_prefactor_per_second_at_400_C": 19.6, "arrhenius_activation_energy_eV_at_400_C": {"r²SCAN+rVV10": 5.5, "rev-vdW-DF2": 4.31, "optB88-vdW": 4.53}, "log10_rate_constant_per_second": {"r²SCAN+rVV10": [-33.5, -21.6, -14.1], "rev-vdW-DF2": [-22.0, -12.7, -6.8], "optB88-vdW": [-24.1, -14.3, -8.2], "spread": [11.5, 8.9, 7.3]}}, "log10_share_of_sites_taken_if_it_did_not_react": {"r²SCAN+rVV10": [0.0, 0.0, 0.0], "rev-vdW-DF2": [0.0, 0.0, 0.0], "optB88-vdW": [0.0, 0.0, 0.0], "spread": [0.0, 0.0, 0.0]}}, "reactions": [{"equation": "MoCl₅ → MoCl₄* + Cl*"}, {"equation": "MoCl₅ → its products* (Mo–Cl parted)", "note": "No barrier was found on the path to its product, so its rate is an upper limit.", "vibrations": "estimated", "log10_chance_that_a_colliding_molecule_reacts_before_it_leaves": {"r²SCAN+rVV10": [0.0, 0.0, 0.0], "rev-vdW-DF2": [0.0, 0.0, 0.0], "optB88-vdW": [0.0, 0.0, 0.0], "spread": [0.0, 0.0, 0.0]}, "log10_rate_per_site_per_second_if_it_were_the_only_reaction": {"r²SCAN+rVV10": [4.1, 4.1, 4.0], "rev-vdW-DF2": [4.1, 4.1, 4.0], "optB88-vdW": [4.1, 4.1, 4.0], "spread": [0.0, 0.0, 0.0]}}]}, "notes_on_the_results": {"doubts": ["The program warned of the electronic state or energy of the layer alone (unconfirmed state)."]}}, "run_times": ["annealing of the layer with the learned potential PET-MAD and D3(BJ), 2 runs (138 to 159 atoms): 349 to 535 s each on 16 vCPUs (AMD EPYC).", "search for the precursor's poses on the layer with the learned potential PET-MAD and D3(BJ), 2 runs (144 to 165 atoms): 673 to 796 s each on 16 vCPUs (Intel Xeon).", "search for the precursor's reaction in the layer with the learned potential PET-MAD and D3(BJ), 2 runs (144 to 165 atoms): 1,639 to 3,646 s each on 16 vCPUs (Intel Xeon).", "r²SCAN+rVV10 relaxation of a molecule in the DFT code, with the learned potential PET-MAD choosing the steps (6 atoms): 102 s on 8 vCPUs (AMD EPYC).", "r²SCAN+rVV10 single point of a molecule in the DFT code, with a search for lower electronic states (6 atoms): 49 s on 8 vCPUs (AMD EPYC).", "r²SCAN+rVV10 relaxation, with the learned potential PET-MAD choosing the steps, 11 runs (138 to 165 atoms): 1,122 to 2,830 s each on 16 vCPUs (AMD EPYC, Intel Xeon).", "anneals by molecular dynamics, and relaxations with a learned potential, and not DFT, 4 runs (144 to 165 atoms): 47 to 170 s each on one shared H100.", "r²SCAN+rVV10 single point, with a search for lower electronic states, 9 runs (138 to 165 atoms): 829 to 5,806 s each on 16 vCPUs (AMD EPYC, Intel Xeon).", "r²SCAN+rVV10 search for a saddle in the DFT code, with the learned potential PET-MAD choosing the steps, 2 runs (144 to 165 atoms): 1,680 to 8,105 s each on 16 vCPUs (AMD EPYC, Intel Xeon).", "rev-vdW-DF2 single point, with a search for lower electronic states, 9 runs (138 to 165 atoms): 309 to 1,820 s each on 16 vCPUs (AMD EPYC, Intel Xeon).", "optB88-vdW single point, with a search for lower electronic states, 9 runs (138 to 165 atoms): 323 to 1,485 s each on 16 vCPUs (AMD EPYC, Intel Xeon).", "rev-vdW-DF2 single point of a molecule in the DFT code, with a search for lower electronic states (6 atoms): 35 s on 8 vCPUs (AMD EPYC).", "optB88-vdW single point of a molecule in the DFT code, with a search for lower electronic states (6 atoms): 52 s on 8 vCPUs (AMD EPYC)."]}